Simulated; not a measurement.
{"formula": "KCu7CdO2(SeO3)2Cl9", "space_group": "P6_3/mmc", "property": "orbital make-up of the electronic states", "method": {"name": "r²SCAN+U (U = 3 eV on Cu), with Löwdin's projections of the states", "program": "our DFT code", "known_error": "In our tests on eleven compounds of Cr to Ni, VASP's U, which acts on other orbitals than our DFT code's, gave the d states 1 to 9 points more of the valence edge, in one made the lowest empty state another band's, and moved the d states' centre up by up to 0.4 eV and the anion's p down by up to 0.6 in the five where those were compared, while another choice of orbitals often changes a share by 10 to 60% of itself."}, "notes": ["Our DFT code projects the states on free atoms' orbitals, made orthogonal by Löwdin's method, and our own script averages over energy, so counts and shares are approximate.", "A shell's centre is the mean energy of the middle 80% of its filled states, over all its element's atoms, and its marks are the means around their 10% and 90% points. Its count includes its share of the bonds, so a formally empty shell has one too.", "What a shell has below the lowest energy that is counted, as in the 2s bands of N, O and F, is left out, so its count can be short.", "In our tests against measurement (in arXiv:1505.05245 and arXiv:2007.11150), r²SCAN put the d states of Zn and Cd 1.6 to 3.2 eV too high.", "Energies are from the valence-band top, and states are counted down to −12 eV, or −17 for K 3p and Cd 4d. A shell may have gaps between its marks, so its centre is a mean and needn't be a level. Weight in a distant band can pull a mark far out, and the centre too.", "The U lowers the filled states of the shell that it acts on and raises the empty ones, so these figures depend on its size.", "The shares of the highest filled and the lowest empty state are means over any states that are degenerate with them. Those within 0.3 eV can differ, since a flatter band nearby can outweigh that state.", "The rest of the states lies in shells that aren't named, such as most elements' outer s, or in no orbital, as between the atoms. Most metals' empty p shells aren't projected on, so their neighbours' counts and shares take in part of that weight.", "These states are calculated without spin–orbit coupling, which would split Se 4p.", "The remaining notes are on the crystal's structure and ground state.", "In our tests on five chlorides and bromides, the gap in r²SCAN with a U was up to 1.5 eV too narrow.", "r²SCAN+U can choose the wrong magnetic order, or give one to a crystal that really has none."], "caution": "The crystal's structure or ground state is in some doubt; see the notes after the results.", "structure": {"cell": {"a": 8.792, "c": 15.595}, "sites": [["K", "2b", 0, 0, 0.25], ["Cu", "2c", "1/3", "2/3", 0.25], ["Cu", "12k", 0.4525, 0.905, 0.0913], ["Cd", "2a", 0, 0, 0], ["O", "4f", "1/3", "2/3", 0.1267], ["O", "12k", 0.4311, 0.8622, 0.5456], ["Se", "4f", "1/3", "2/3", 0.5988], ["Cl", "6h", 0.4927, 0.9854, 0.25], ["Cl", "12k", 0.1395, 0.279, 0.0997]], "relaxed_in": "r²SCAN+U (U = 3 eV on Cu)", "starting_structure": "a measured one from the Crystallography Open Database"}, "values": {"filled_shells": {"K 3p": {"electrons_per_atom": 6.0, "centre_eV": -11.66, "lower_mark_eV": -11.7, "upper_mark_eV": -11.6}, "Cu 3d": {"electrons_per_atom": 9.2, "centre_eV": -3.5, "lower_mark_eV": -5.4, "upper_mark_eV": -1.6}, "Cd 4d": {"electrons_per_atom": 10.0, "centre_eV": -6.71, "lower_mark_eV": -6.9, "upper_mark_eV": -6.2}, "O 2p": {"electrons_per_atom": 5.0, "centre_eV": -3.46, "lower_mark_eV": -6.9, "upper_mark_eV": -0.8}, "Se 4p": {"electrons_per_atom": 2.1, "centre_eV": -5.28, "lower_mark_eV": -7.2, "upper_mark_eV": -1.6}, "Cl 3p": {"electrons_per_atom": 5.7, "centre_eV": -1.66, "lower_mark_eV": -3.8, "upper_mark_eV": -0.4}}, "shares_within_0.3_eV_of_the_valence_band_top_percent": {"Cl 3p": 57, "Cu 3d": 20, "O 2p": 18, "Se 4p": 1, "Cd 4d": 1, "the rest": 2}, "shares_within_0.3_eV_of_the_conduction_band_bottom_percent": {"Cu 3d": 66, "O 2p": 15, "Cl 3p": 11, "Se 4p": 1, "the rest": 7}, "shares_of_the_highest_filled_state_percent": {"Cl 3p": 56, "Cu 3d": 21, "O 2p": 18, "Cd 4d": 1, "Se 4p": 1, "the rest": 2}, "shares_of_the_lowest_empty_state_percent": {"Cu 3d": 68, "O 2p": 12, "Cl 3p": 9, "Se 4p": 1, "the rest": 9}}, "ground_state": {"method": "r²SCAN+U", "program": "our DFT code", "energy_above_hull_meV_per_atom": 5, "magnetic_order": "antiferromagnetic"}, "notes_on_the_results": {"notes": ["The highest energy at which K 3p holds most of the states is −11.63 eV, and the next band begins 0.05 eV above that.", "The remaining notes are on the crystal's structure and ground state.", "In its magnetic order, a distortion strains the crystal by up to 0.3% and shifts atoms by up to 0.03 Å, which is averaged out in the structure that is given.", "The electrons with a U may settle in several states, and this is the lowest that a search found in this cell."]}, "run_times": {"this_property": ["Our DFT code, r²SCAN+U single point with density of states (56 atoms, 48 k-points, 256-point k-mesh for the density of states, spin-polarised): 48 min on 16 vCPUs (Intel Xeon)."]}}